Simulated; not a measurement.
{"formula": "CaCuScTe2S", "space_group": "Cmcm", "property": "band gap under pressure", "method": {"name": "r²SCAN, from cells of slightly less and more volume with the shape and atoms relaxed, at 0 K", "program": "dft", "known_error": "In our tests of r²SCAN on nine mostly stiff crystals without moments, the gap's dE/d ln V was on average 1.0 eV from the measured one and its dE/dP 7 meV per GPa, though a soft crystal's error per GPa can be many times that."}, "notes": ["The slopes leave out spin–orbit coupling, which can change them.", "The remaining notes are on the crystal's structure and ground state.", "r²SCAN puts Cu's and Ag's filled d levels too high, so such a compound's gap is typically 0.6 to 1.1 eV too narrow, and can close.", "With spin–orbit coupling a gap in r²SCAN is usually too narrow, so it needn't be nearer the real one than the gap without."], "values": {"gap_slope_with_pressure_meV_per_GPa": -45.0, "gap_slope_with_log_volume_eV": 2.47, "least_direct_gap_slope_with_log_volume_eV": 1.76, "hydrostatic_bulk_modulus_GPa": 55.0}, "structure": {"cell": {"a": 4.045, "b": 13.871, "c": 10.107}, "sites": [["Ca", "4c", 0, 0.2793, 0.25], ["Cu", "4c", 0, 0.5159, 0.25], ["Sc", "4a", 0, 0, 0], ["Te", "8f", 0, 0.3557, 0.5614], ["S", "4c", 0, 0.9307, 0.25]], "relaxed_in": "r²SCAN", "starting_structure": "a calculated one from the Open Quantum Materials Database"}, "ground_state": {"method": "r²SCAN", "program": "dft", "energy_above_hull_meV_per_atom": 70, "band_gap_eV": 0.5, "band_gap_with_spin_orbit_eV": 0.39, "magnetic_order": "none"}, "notes_on_the_results": {"notes": ["With 2% less and more volume (steps of 0.02 in ln V), and the shape and atoms relaxed, the pressure changes by +1.15 and −1.05 GPa, which is a bulk modulus of 55.0 GPa. Each 1% of volume changes a by 0.32%, b by 0.37% and c by 0.32%.", "The r²SCAN gap changes by −50 meV when squeezed and by +49 meV when stretched, so dE/d ln V is 2.47 eV and dE/dP is −45.0 meV per GPa.", "The least direct gap changes by −36 meV when squeezed and by +35 meV when stretched, so its dE/d ln V is 1.76 eV and its dE/dP is −32.0 meV per GPa."]}, "run_times": {"this_property": ["r²SCAN relaxation in a fixed cell, 6 runs (12 atoms, 144 k-points): from 10 s (2 steps) to 22 s (5 steps) on 16 vCPUs (AMD EPYC), summing to 1.7 min.", "r²SCAN single point with band energies, 3 runs (12 atoms, 96 k-points, bands at 31 k-points): 22 to 24 s each on 4 vCPUs (AMD EPYC), summing to 69 s.", "Together these used 32 vCPU-minutes."]}}